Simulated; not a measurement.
{"formula": "Hg3MnBr8", "space_group": "R-3m", "property": "electric field gradients and quadrupole couplings", "method": {"name": "r²SCAN+U+rVV10 (U = 1.7 eV on Mn)", "program": "dft", "known_error": "These runs use the DFT code's usual PAW data, as the ground state did."}, "notes": ["The gradients are for atoms at rest. Vzz is the tensor's principal value of largest size. A coupling is the size of eQVzz/h, for the isotope's tabulated quadrupole moment Q (Stone, IAEA, INDC(NDS)-0833, 2021). A site's number counts its element's sites in the structure's order.", "Spin–orbit coupling is left out, which can move the gradients at and beside Hg. In our tests it moved some heavy elements' by next to nothing, and Bi's in Bi₂Se₃ by over half.", "We haven't compared a gradient at Hg with measurement, so the known error doesn't cover it.", "The gradients are those of the magnetic state, whose order, uneven filling of the orbitals or slight distortion can give a site a gradient or an asymmetry that the structure's symmetry forbids. Where it makes a site's atoms differ, the largest is given. An NQR line leaves out the hyperfine field of that order, which would split it.", "The remaining notes are on the crystal's structure and ground state.", "In our tests on five chlorides and bromides, the gap in r²SCAN with a U was up to 1.5 eV too narrow.", "r²SCAN+U+rVV10 can choose the wrong magnetic order, or give one to a crystal that really has none."], "values": {"sites": {"Hg": {"Vzz_1e21_V_per_m2": 2.89, "asymmetry": 0.13, "Vzz_axis": "at 85° to its shortest bond (to Br)", "isotope": "201Hg", "quadrupole_coupling_size_MHz": 27.1, "highest_NQR_line_MHz": 13.6}, "Mn": {"Vzz_1e21_V_per_m2": 0.102, "asymmetry": 0.01, "isotope": "55Mn", "quadrupole_coupling_size_MHz": 0.813, "highest_NQR_line_MHz": 0.244}, "Br1": {"Vzz_1e21_V_per_m2": -4.0, "asymmetry": 0.0, "isotope": "79Br", "quadrupole_coupling_size_MHz": 29.9, "highest_NQR_line_MHz": 14.9}, "Br2": {"Vzz_1e21_V_per_m2": -7.46, "asymmetry": 0.16, "isotope": "79Br", "quadrupole_coupling_size_MHz": 55.7, "highest_NQR_line_MHz": 27.9}}}, "structure": {"cell": {"a": 7.995, "c": 18.806}, "sites": [["Hg", "9d", 0.5, 0, 0.5], ["Mn", "3b", 0, 0, 0.5], ["Br", "6c", 0, 0, 0.2512], ["Br", "18h", 0.1603, 0.8397, 0.5832]], "relaxed_in": "r²SCAN+U+rVV10 (U = 1.7 eV on Mn)", "starting_structure": "a calculated one from the Alexandria database"}, "ground_state": {"method": "r²SCAN+U+rVV10", "program": "dft", "energy_above_hull_meV_per_atom": 20, "magnetic_order": "antiferromagnetic"}, "notes_on_the_results": {"notes": ["Among the atoms of Hg, Vzz lies along 3 different directions.", "The remaining notes are on the crystal's structure and ground state.", "The spins lie 7.8 Å or more apart and hardly couple, so they would be paramagnetic at all but the lowest temperatures."]}, "run_times": {"this_property": ["r²SCAN+U+rVV10 single point with electric field gradients (24 atoms, 64 k-points, spin-polarised): 2.5 min on 16 vCPUs (Intel Xeon)."]}}